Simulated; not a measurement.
{"formula": "BaZnSnS4", "space_group": "Fdd2", "property": "point defect", "of": {"defect": "Sn vacancy", "site": ["Sn", "16b", 0.0701, 0.375, 0.2917]}, "method": {"name": "HSE06 supercell at one k-point, with the atoms held where r²SCAN+rVV10 left them after a search in PBEsol, and corrected for its size", "program": "VASP 6.6.1, with our DFT code for the band gap and the permittivities, and pydefect 0.10.1 for the correction"}, "notes": ["Charges from +2 to −4 were calculated, in a supercell of 56 atoms whose images lie 12.4 Å apart. There, at one mean-value k-point, away from Γ, VASP relaxed 57 defect structures with PBEsol, and then, with r²SCAN+rVV10, the best at each charge that the defect held. A relaxation stops, often at its first step in the second functional, once it is predicted to gain under 4 meV more in the first or 8 meV in the second, and that gain is counted. One that runs out of steps may have up to 50 meV left. The size correction (after Kumagai and Oba) uses a static permittivity of 7.5 to 9.1 by axis. Of two sites it is on the one that is lowest at a charge of −4, by 0.30 eV in PBEsol. Its other charges were started only there, and on another site its levels may differ.", "At a charge of −2 or above, the vacancy's holes can bond the anions around it in many ways. So further starting structures brought those anions together, or moved one towards the empty site. The most promising new structures, if any, were also relaxed in r²SCAN+rVV10, and count where it finds them clearly lower. A still lower one isn't ruled out.", "Only the nearest neighbours are listed, so longer bonds may be left out.", "The remaining notes are on the crystal's structure and ground state.", "The gap in r²SCAN+rVV10 is typically 20 to 30% too narrow, by our tests."], "caution": "Some of these results are doubtful; see the notes after them.", "values": {"host_band_gap_eV": 3.42, "stable_charges": null, "transition_levels": [{"charges": "+2/0", "above_valence_band_eV": 1.2, "below_conduction_band_eV": 2.22}, {"charges": "0/-2", "above_valence_band_eV": 2.53, "below_conduction_band_eV": 0.89}, {"charges": "-2/-4", "above_valence_band_eV": null, "below_conduction_band_eV": null}]}, "structure": {"cell": {"a": 21.391, "b": 21.868, "c": 12.689}, "sites": [["Ba", "8a", 0, 0, 0.0034], ["Ba", "8a", 0, 0, 0.5], ["Ba", "16b", 0.001, 0.2482, 0.0019], ["Zn", "16b", 0.0723, 0.1253, 0.2143], ["Zn", "16b", 0.1115, 0.1246, 0.7501], ["Sn", "16b", 0.0701, 0.375, 0.2917], ["Sn", "16b", 0.1132, 0.3757, 0.752], ["S", "16b", 0.0277, 0.3759, 0.6327], ["S", "16b", 0.0327, 0.124, 0.8718], ["S", "16b", 0.0457, 0.1261, 0.3886], ["S", "16b", 0.0482, 0.3742, 0.1083], ["S", "16b", 0.1248, 0.4573, 0.3776], ["S", "16b", 0.1263, 0.4569, 0.8791], ["S", "16b", 0.125, 0.0431, 0.1294], ["S", "16b", 0.1245, 0.0432, 0.6266]], "relaxed_in": "r²SCAN+rVV10", "starting_structure": "a measured one from the Crystallography Open Database"}, "ground_state": {"method": "r²SCAN+rVV10", "program": "our DFT code", "energy_above_hull_meV_per_atom": 10, "magnetic_order": "none"}, "notes_on_the_results": {"notes": ["VASP then ran HSE06 on seven of the defect's structures and on the perfect cell, with the atoms held. Those are the states that were stable in r²SCAN or might become so, and the hybrid hasn't tested any other charge. The valence-band top is the perfect cell's highest level, moved by r²SCAN's step from its k-point to the true top, and the gap of 3.4 eV is HSE06's by our DFT code. These values leave out spin–orbit coupling, which narrows the ground state's gap by 0.02 eV.", "A hybrid can put a charge's structures and spins in another order than r²SCAN+rVV10 does, and tends to favour bonds between anions. So any other one that r²SCAN+rVV10 had relaxed was to be repeated too, if by r²SCAN+rVV10's differences of energy it would come within 0.2 eV of being stable in HSE06, or within 0.8 eV where it has more such bonds than r²SCAN+rVV10's choice. That added one run, at a charge of −1, but that changes none of the stable states.", "The level (+2/0) lies 1.20 eV above the valence-band top and 2.22 eV below the conduction-band bottom. It takes more than one electron at once (negative U), and there the charge +1 lies 0.31 eV higher. (0/−2) lies 2.53 eV above the valence-band top and 0.89 eV below the conduction-band bottom. It takes more than one electron at once (negative U), and there the charge −1 lies 0.49 eV higher.", "At a charge of −4, its 4 nearest S (at first 2.37 to 2.42 Å away) move by up to 0.7 Å outwards and 0.2 Å inwards. At a charge of −2, one S atom nearby moves 1.1 Å towards the site, and then has 1 S at 2.12 Å, while 3 other S atoms move 0.6 to 1.0 Å. At a charge of 0, one S atom nearby moves 2.5 Å, into the empty site, and then has 2 S at 2.09 Å. At a charge of +2, one S atom nearby moves 2.3 Å, into the empty site, and then has 2 S at 2.04 to 2.06 Å, while one other S atom moves 2.3 Å towards the site, and 4 atoms have between them formed 3 S–S bonds of 2.04 to 2.07 Å.", "The study in r²SCAN has these doubts, which the hybrid hasn't tested. With the Fermi level at the conduction-band bottom, Zn on Sn's site and a distant vacancy of Zn together cost 2.6 eV less, so there this vacancy may turn into such a pair.", "In the study in r²SCAN, the last electron at a charge of −4 is bound hardly more deeply, if at all, than one that traps itself in the perfect crystal, which gains 0.52 eV with its self-interaction avoided. So it may belong or pass to the host, and that charge may not be stable. HSE06 often makes so wide a gap too narrow, by a few tenths of an eV or, in the widest, by over 2 eV, so levels may lie further from one edge or both than is given, and one just inside the true gap may be missed.", "Separate calculations, on this crystal or similar ones, suggest that, at a charge of −3 or −4, the vacancy may have a lower structure than this search found, in which an atom of another element has left its own site for the empty one. So the values that this is estimated to change most aren't given, and others may be off by some tenths of an eV. The other values and notes are for the structures that were found, which may persist behind a barrier that wasn't calculated."], "on_the_method": {"known_error": "This sort of defect wasn't checked systematically, but donors' levels deeper than 0.1 eV were 0.3 eV from measured ones on average, and anion vacancies' 0.5 eV."}}, "run_times": {"this_property": ["Our DFT code, r²SCAN single point, 2 runs (56 atoms): 15 s (2×2×2 k-mesh) and 43 s (3×3×3 k-mesh) on 16 vCPUs (AMD EPYC).", "Our DFT code, r²SCAN single point with band energies, 2 runs (56 atoms, 2×2×2 k-mesh): 27 s (bands at 4 k-points) and 60 s (bands at 35 k-points) on 16 vCPUs (AMD EPYC).", "Our DFT code, HSE06 single point with band energies (56 atoms, 4 k-points, bands at 1 k-point): 11 min on 32 vCPUs (Intel Xeon).", "Our DFT code, r²SCAN single point with band energies (56 atoms, 3×3×3 k-mesh, bands at 4 k-points): 83 s on 16 vCPUs (Intel Xeon).", "Our DFT code, r²SCAN DFPT Γ-point phonons, permittivity and Born charges with their ground state (56 atoms, 16 k-points, further k-points of its own for the field's response): 20 min on 16 vCPUs (Intel Xeon).", "pydefect, finite-size charge corrections, 60 runs: 1 to 7 s each on 4 vCPUs, summing to 2.1 min.", "Its runs, timed or not, include those on the perfect crystal, and the semilocal search for the defect's structures."]}}